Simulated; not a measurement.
{"property": "formation energy and charge levels of a defect in a 2D semiconductor or insulator", "host": "monolayer PdSe₂ (pentagonal)", "formula": "PdSe2", "defect": "Te on a site of Se", "symbol": "Te_Se", "series": ["Atoms on a site of Se, in monolayer PdSe₂, with what is put in changing", "Monolayers with Te on the site of an anion, with the host changing"], "method": "Plane-wave PAW DFT in our DFT code, on a free-standing monolayer that repeats only in its plane, with no symmetry and no vibrations. r²SCAN+rVV10 made 65 rough relaxations in a cell of 48 sites at one k-point, from different sites, remade bonds, random moves and net spins, and from the lowest neutral shapes among 120 relaxations in the learned potential PET-MAD and in another. r²SCAN+rVV10 relaxed the lowest few at each charge in the main cell of 72 sites at Γ, and HSE06, which has no dispersion here, relaxed the lowest few of those, and each charge's shape at the next. r²SCAN+rVV10 also tried HSE06's lowest. rev-vdW-DF2 relaxed only r²SCAN+rVV10's lowest, or failing that HSE06's. Each of these three functionals has its own lattice, which is held. Forces were brought under 0.025 eV/Å. The charges from −2 to +2 were tried. The screened hybrid is a single point on HSE06's structure. It is r²SCAN with a share of exact exchange that follows the sheet's calculated screening, from 7% at short range to 100% at long range. Spin–orbit coupling is only in the values that name it, which are single points with any moment along the normal. Each listed charge's lowest state in the main cell was tested by our DFT code's search for lower electronic states. A charged cell is corrected to a lone defect by our own form of the dielectric-slab correction (after Komsa and others, Phys. Rev. X 4, 031044), with r²SCAN+rVV10's static polarisabilities and the far atoms' potentials.", "lab_check_and_known_error": "This kind missed its lab check for levels, sites and ionisation energies, and passed it for the type of doping. The levels were measured by tunnelling in Mo and W dichalcogenides on substrates, while these sheets are free, and are themselves uncertain by 0.1 to 0.35 eV. With spin–orbit shifts added, HSE06's one-electron levels missed 21 measured depths by 0.30 eV on average (14% of the gap, against a mark of 10%), mostly by being shallower, and ordered 87% of clearly different pairs rightly. Its charge transition levels missed 12 by 0.29 eV (15%), the screened hybrid's by 0.27 (14%), and both ordered only 55% rightly. HSE06 had the measured type of doping in 24 of 26 cases, and the site, shape or spin in 10 of 14, some of them measured on thicker crystals, and two hosts' ionisation energies missed by 3% on average. Before doubtful measurements were set aside those were 25 of 29, 10 of 15 and, for three hosts, 6%. No formation energy was checked against a measurement. In r²SCAN+rVV10, and mostly in Mo and W dichalcogenides, a cell about twice as large moved formation energies and levels by 0.02 eV on average (under 1% of the mean energy or gap), though a shallow carrier's can move by 0.2. In that functional VASP repeated 49 formation energies to 0.02 eV on average (0.7% of their mean size), and 99 levels to under 0.01 eV (0.3% of the gap). In 59 cases from across this kind, a search with three times the starts found an HSE06 state that was over 0.1 eV lower (4% of a typical gap) at 10 of 195 charges, by up to 0.85 eV, though at none in a Mo or W dichalcogenide.", "definitions": "A defect counts as named while its guests stay near their sites and no other atom leaves its own by most of a bond. Other defects of the same atoms, such as swaps, weren't searched in full. Charge transition levels are thermodynamic, between the lowest shapes and spins found at each charge, and include the weakly screened energy of charging a sheet in vacuum. Of the band gaps, only the screened hybrid's and G₀W₀'s have that energy too, so a level just beyond another method's edge (a negative depth) can be inside a free sheet's gap. The screened hybrid's depths can be a few tenths of an eV too large, as its gap is mostly wider than G₀W₀'s and lacks spin–orbit coupling. A substrate or a dielectric would narrow the gap, and make donors and acceptors shallower. A carrier spreads over the cell if its mean weight on the outer half of the atoms is over 60% of that on all. A charge that is only such a carrier isn't counted, and a method that doesn't hold a charge has no value for its levels. A defect that is positive at mid-gap acts as a donor, and one that is negative as an acceptor, while a neutral one may still be a deep trap. There two charges are given where a level lies within 0.1 eV, and a neutral defect's spread carrier counts as given up. The screening length is 2π times the in-plane polarisability. One-electron levels are Kohn–Sham eigenvalues above that method's valence band, aligned by the far atoms with no charge correction. They're among the ten bands on either side of the last filled one, less those that spread over the cell. Without spin or spin–orbit coupling each holds two electrons. HSE06's solid reservoirs have r²SCAN+rVV10's cells, which are scaled to its own minimum unless they hold layers, chains or molecules. In a limit that is rich in one of the host's elements, the monolayer sets the other's, and no further compound is considered. A method in which the monolayer is unstable against its elements has no such limits. Heights count from the bent sheet, and nearest atoms are in Å from the defect's middle, with z along the normal. Moments are Hirshfeld's. A small v is a vacancy.", "notes": ["HSE06 suits metals poorly, so its formation energies that rest on metallic Pd are less sure, though the levels don't rest on that. In HSE06, r²SCAN+rVV10 and rev-vdW-DF2 that metal has a cohesion of about 3.0, 4.4 and 4.0 eV an atom.", "At the charge +2, r²SCAN+rVV10 didn't hold a further hole at the defect.", "At the charge +1, r²SCAN+rVV10 didn't hold a further hole at the defect.", "At the charge -1, HSE06 didn't hold a further electron at the defect.", "In r²SCAN+rVV10 the level to the charge -2 lies well inside the conduction band, and isn't listed."], "host_values": {"lattice_constants_Å": {"HSE06": [5.681, 5.846], "r²SCAN+rVV10": [5.642, 5.846], "rev-vdW-DF2": [5.678, 5.882]}, "bonds_in_HSE06_Å": {"Se–Se": [2.37], "Pd–Se": [2.43, 2.44]}, "band_gap_eV": {"HSE06": 2.21, "screened hybrid": 2.8, "r²SCAN+rVV10": 1.61, "rev-vdW-DF2": 1.39, "r²SCAN+rVV10 with spin–orbit coupling": 1.6, "G₀W₀ from r²SCAN, on HSE06's structure": 2.54}, "valence_band_from_the_vacuum_eV": {"HSE06": -5.97, "screened hybrid": -6.3, "r²SCAN+rVV10": -5.61, "rev-vdW-DF2": -5.6, "r²SCAN+rVV10 with spin–orbit coupling": -5.61}, "static_screening_length_in_r²SCAN+rVV10_Å": 28.5, "formation_energy_eV_per_formula_unit": {"HSE06": -1.3, "r²SCAN+rVV10": -0.51, "rev-vdW-DF2": -0.38}}, "formation_energy_when_neutral_eV": {"from solid Te (P3_121) and solid Se (P3_121)": {"HSE06": 0.09, "r²SCAN+rVV10": 0.12, "rev-vdW-DF2": 0.11}, "on the two limits": "They are lower bounds, since a guest's own compounds with the host's elements may form first, which can raise them by several eV.", "Se-rich, with Te from solid Te (P3_121)": {"HSE06": 0.09, "r²SCAN+rVV10": 0.12, "rev-vdW-DF2": 0.11}, "Pd-rich, with Te from solid Te (P3_121)": {"HSE06": -0.57, "r²SCAN+rVV10": -0.13, "rev-vdW-DF2": -0.08}}, "charge_with_the_Fermi_level_at_mid_gap": {"HSE06": "0", "screened hybrid": "0", "r²SCAN+rVV10": "0", "rev-vdW-DF2": "0"}, "charges_stable_within_the_gap": {"HSE06": [0], "screened hybrid": [0]}, "charge_transition_levels": [], "agreement_of_the_methods": "HSE06, r²SCAN+rVV10 and rev-vdW-DF2 all put the formation energy from the elements within 0.15 eV of zero. HSE06, screened hybrid, r²SCAN+rVV10 and rev-vdW-DF2 agree on its charge at mid-gap.", "states": [{"charge": 0, "method": "HSE06", "net_spin_μB": 0, "structure": "One Te lies 0.24 Å outwards and 0.05 Å sideways from a site of Se, with 1 Se at 2.54 Å and 2 Pd at 2.56 Å.", "Bader_charges_e": ["Te +0.33"], "one_electron_levels_in_the_gap_eV": {"HSE06": [], "r²SCAN+rVV10 with spin–orbit coupling": []}, "nearest_atoms": ["Te 0.00 0.00 1.05", "Se -1.21 1.39 -0.71", "Pd 2.31 0.69 0.15", "Pd -0.58 -2.32 0.13", "Se 1.64 -2.99 0.87", "Se 1.66 2.95 0.78", "Se 2.87 -1.56 -0.57", "Se -2.77 -1.57 -0.68", "Pd -3.43 0.67 0.02", "Pd -0.58 3.62 0.02"]}], "lowest_neutral_shapes_of_the_search": [{"method": "r²SCAN+rVV10, roughly, in the small cell", "above_the_lowest_eV": 0.0, "net_spin_μB": 0, "structure": "One Te lies 0.25 Å outwards and 0.06 Å sideways from a site of Se, with 1 Se at 2.56 Å and 2 Pd at 2.56 and 2.58 Å."}, {"method": "r²SCAN+rVV10, roughly, in the small cell", "above_the_lowest_eV": 1.86, "net_spin_μB": 0, "structure": "One Te lies 0.75 Å outwards and 1.10 Å sideways from a site of Se, with 2 Pd at 2.51 and 2.62 Å and 1 Se at 2.68 Å. From it, that site's other neighbours are 1 Se at 3.53 Å. Of the host's atoms, these have drawn together: Pd–Se from 3.75 to 2.56 Å. Of the host's atoms, these have drawn apart: Pd–Se from 2.44 to 4.02 Å. The sheet bends by 0.2 Å across the cell."}], "run_times": ["r²SCAN+rVV10 single point in our DFT code (48 atoms): 26 s on 4 vCPUs (AMD EPYC).", "r²SCAN+rVV10 rough relaxations of the search, up to eight in turn, in our DFT code, 14 runs (48 atoms): 117 to 1,336 s each on 4 vCPUs (AMD EPYC, Intel Xeon).", "relaxations with a learned potential, and not DFT (48 atoms): 7 s on one shared H100.", "relaxations with the learned potential PET-MAD, and not DFT (48 atoms): 55 s on 16 vCPUs (Intel Xeon).", "r²SCAN+rVV10 single point in our DFT code, 3 runs (72 atoms): 30 to 66 s each on 16 vCPUs (AMD EPYC, Intel Xeon 6975P-C).", "r²SCAN+rVV10 relaxation in our DFT code, 6 runs (72 atoms): 78 to 769 s each on 16 vCPUs (AMD EPYC, Intel Xeon, Intel Xeon 6975P-C).", "HSE06 single point in our DFT code (72 atoms): 16 s on one H200.", "HSE06 relaxation in our DFT code (72 atoms): 205 s on 16 vCPUs (AMD EPYC 9755).", "HSE06 relaxation in our DFT code (72 atoms): 21 s on one H100.", "HSE06 search for a lower electronic state in our DFT code (72 atoms): 2,082 s on 16 vCPUs (Intel Xeon).", "r²SCAN+rVV10 search for a lower electronic state in our DFT code (72 atoms): 154 s on 16 vCPUs (AMD EPYC).", "screened hybrid single point in our DFT code (72 atoms): 26 s on one H200.", "screened hybrid single point with a search for a lower electronic state in our DFT code (72 atoms): 36 s on one H100.", "rev-vdW-DF2 single point in our DFT code (72 atoms): 23 s on 16 vCPUs (AMD EPYC).", "rev-vdW-DF2 relaxation with a search for a lower electronic state in our DFT code (72 atoms): 79 s on 16 vCPUs (AMD EPYC 9755).", "r²SCAN+rVV10 spin–orbit single point in our DFT code (72 atoms): 11 s on one H200.", "r²SCAN+rVV10 spin–orbit single point with a search for a lower electronic state in our DFT code (72 atoms): 16 s on one H100."]}